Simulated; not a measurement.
{"formula": "Zr3Co2Au3", "space_group": "P-62m", "property": "magnetic ordering temperature, exchange couplings and magnons", "method": {"name": "r²SCAN linear response, with a classical Monte Carlo", "program": "The DFT code and UppASD 6.0.2"}, "notes": ["The spins are turned slightly, with all the electrons free to relax, and the energy is mapped on E = −Σ J e·e over pairs of unit vectors, so a positive J favours parallel spins.", "The model leaves out anisotropy, which can hold a collinear order against a small gain.", "The Curie–Weiss temperature is much rougher than an ordering temperature, and can have the wrong sign where couplings compete.", "A coupling's neighbours are the number of such pairs that an atom of its first site has, on average.", "The values leave out spin–orbit coupling.", "The remaining notes are on the crystal's structure and ground state.", "r²SCAN puts the magnetic metals Cr, Fe and Co too low in energy beside many of their compounds, so one that has been made can seem unstable, most of all where that element is among its competing phases.", "r²SCAN can give a metal moments that are too large, or that the real one lacks, and can choose the wrong order."], "caution": "Some of these results are doubtful; see the notes after them.", "values": {"neel_temperature_K": null, "mean_field_temperature_K": null, "curie_weiss_temperature_K": 162, "model_keeps_the_order": false, "magnon_bandwidth_meV": null, "mean_spins_by_hirshfeld_partitioning_μB": {"Co": 0.84}, "chief_couplings": [{"pair": "Co–Co", "distance_Å": 3.24, "neighbours": 2, "spins": "parallel", "J_meV": 21.8}, {"pair": "Co–Co", "distance_Å": 4.06, "neighbours": 3, "spins": "opposed", "J_meV": -0.9}, {"pair": "Co–Co", "distance_Å": 5.19, "neighbours": 6, "spins": "opposed", "J_meV": -4.4}, {"pair": "Co–Co", "distance_Å": 6.47, "neighbours": 2, "spins": "parallel", "J_meV": 12.8}, {"pair": "Co–Co", "distance_Å": 7.03, "neighbours": 6, "spins": "parallel", "J_meV": -0.9}, {"pair": "Co–Co", "distance_Å": 9.71, "neighbours": 2, "spins": "parallel", "J_meV": 2.3}]}, "structure": {"cell": {"a": 7.027, "c": 3.236}, "sites": [["Zr", "3f", 0.4175, 0, 0], ["Co", "2d", "1/3", "2/3", 0.5], ["Au", "3g", 0.7656, 0, 0.5]], "relaxed_in": "r²SCAN", "starting_structure": "a guess, made by putting other elements into a known structure and scaling its cell"}, "ground_state": {"method": "r²SCAN", "program": "dft", "energy_above_hull_meV_per_atom": 22, "magnetic_order": "antiferromagnetic"}, "notes_on_the_results": {"notes": ["In this calculation it is a metal. The spins of Co are given the atoms' own moments, by Hirshfeld's partitioning, since the DFT code's figure for the moment that turns with each is much smaller, or of the other sign. The magnons depend on that choice, and are rough.", "All of one atom's couplings add up to: Co +90.7 meV. In such a sum each counts as positive where it favours this order. The model fades them out between 12 and 24 Å, and each sum is of the faded ones, though the chief couplings are given whole. In the model, parallel spins lie 24 meV per spin above this order, with the structure held.", "Cooled in UppASD, the model ends in a spiral or canted state, 0.72 meV per spin below this order. That gain is 1.6% of the cooled state's energy. In that state the Co–Co pairs at 5.19 Å that are opposed in this order have a mean cosine of −0.83, and the Co–Co pairs at 7.03 Å that are parallel in this order have a mean cosine of +0.54.", "In a classical Monte Carlo (UppASD) the cooled state orders at 163 K, against 356 K in mean field. Since that state isn't the collinear order that was calculated, neither of its temperatures is given as a value. In two directions or three the order has next to no stiffness against a slow twist, since its couplings are weak there, or cancel. The Monte Carlo's figure then rests on what little holds the order together, and on the shape of the sample that was simulated, so it isn't given as a value. Whether and where the real crystal orders would also depend on quantum fluctuations and on the anisotropy, which is left out.", "The response is on a k-mesh of 735 points, with a smearing of 0.1 eV.", "A metal's distant couplings converge slowly. In our test on 142 metals of up to 16 atoms, by the force theorem, a k-mesh 1.5 times as fine, with the couplings faded out by 36 Å, changed the mean-field temperature by a median 1%. It changed those stiffnesses and magnon speeds that we would give as values by a median 3%, and one in ten by over 14%, and it reversed the order's stability against small turns in 9 of the metals."]}, "run_times": {"this_property": ["r²SCAN single point (8 atoms, 144 k-points, spin-polarised, light settings): 13 s on 4 vCPUs (AMD EPYC).", "r²SCAN single point with exchange couplings (8 atoms, 735 k-points, spin-polarised): 10 min on 8 vCPUs (Intel Xeon).", "UppASD, classical Heisenberg Monte Carlo temperature scan with the model's ground state (2 spins and 830 couplings per cell, supercells of some thousands of spins): 7.5 min on 2 vCPUs (AMD EPYC).", "Together these used 99 vCPU-minutes."]}}